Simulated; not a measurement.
{"formula": "Y4GaTeSe2", "space_group": "P2/m", "property": "orbital make-up of the electronic states", "method": {"name": "r²SCAN+rVV10, with Löwdin's projections of the states", "program": "our DFT code", "known_error": "In our tests on 61 crystals, our DFT code and VASP agreed within 0.05 eV on a centre and 1 point on a share nine times in ten, but another choice of orbitals often changes a share by 10 to 60% of itself, and typically moves a centre by 0.1 eV, or by 0.3 for an early metal's d and 0.7 for a metal's p."}, "notes": ["Our DFT code projects the states on free atoms' orbitals, made orthogonal by Löwdin's method, and our own script averages over energy, so counts and shares are approximate.", "A shell's centre is the mean energy of the middle 80% of its filled states, over all its element's atoms, and its marks are the means around their 10% and 90% points. Its count includes its share of the bonds, so a formally empty shell has one too.", "Energies are from the Fermi level, and states are counted down to −17 eV. A shell may have gaps between its marks, so its centre is a mean and needn't be a level. Weight in a distant band can pull a mark far out, and the centre too.", "Densities of states are of both spins, and are converged to about 5%, except beside narrow peaks and in dips. Those at the Fermi level are averaged over about 0.1 eV, so beside a steep edge they take in its tail.", "The rest of the states lies in shells that aren't named, such as most elements' outer s, or in no orbital, as between the atoms. Most metals' empty p shells aren't projected on, so their neighbours' counts and shares take in part of that weight.", "The d shell of Y is wide enough to take in part of the neighbours' states, so its weight in the filled states and at the Fermi level can be too high.", "These states are calculated without spin–orbit coupling, which would split Se 4p and Te 5p."], "structure": {"cell": {"a": 7.222, "b": 4.106, "c": 7.318, "beta": 108.88}, "sites": [["Y", "2m", 0.255, 0, 0.7728], ["Y", "2n", 0.2463, 0.5, 0.236], ["Ga", "1a", 0, 0, 0], ["Te", "1f", 0, 0.5, 0.5], ["Se", "1e", 0.5, 0.5, 0], ["Se", "1g", 0.5, 0, 0.5]], "relaxed_in": "r²SCAN+rVV10", "starting_structure": "a calculated one from the Alexandria database"}, "values": {"filled_shells": {"Y 4d": {"electrons_per_atom": 2.1, "centre_eV": -3.07, "lower_mark_eV": null, "upper_mark_eV": -0.5}, "Ga 4s": {"electrons_per_atom": 1.2, "centre_eV": -6.11, "lower_mark_eV": -6.8, "upper_mark_eV": -4.6}, "Ga 4p": {"electrons_per_atom": 2.6, "centre_eV": -1.25, "lower_mark_eV": -3.4, "upper_mark_eV": -0.6}, "Te 5s": {"electrons_per_atom": 1.6, "centre_eV": -12.71, "lower_mark_eV": -12.9, "upper_mark_eV": -12.3}, "Te 5p": {"electrons_per_atom": 4.5, "centre_eV": -4.31, "lower_mark_eV": -5.6, "upper_mark_eV": -3.2}, "Se 4p": {"electrons_per_atom": 4.6, "centre_eV": -4.75, "lower_mark_eV": -5.8, "upper_mark_eV": -3.7}}, "states_at_the_fermi_level_per_eV_per_atom": 0.42, "mean_states_per_eV_per_atom_in_ranges_from_the_fermi_level": {"−1.5 to 0 eV": 0.5, "−0.3 to 0 eV": 0.32, "0 to 0.3 eV": 0.39, "0 to 1.5 eV": 0.5}, "shares_at_the_fermi_level_percent": {"Y 4d": 74, "Ga 4p": 15, "Se 4p": 4, "Te 5p": 2, "the rest": 5}, "states_at_the_fermi_level_per_eV_per_atom_of_its_element": {"Y 4d": 0.62, "Ga 4s": 0.004, "Ga 4p": 0.49, "Te 5s": 0.003, "Te 5p": 0.075, "Se 4p": 0.068}}, "ground_state": {"method": "r²SCAN+rVV10", "program": "our DFT code", "energy_above_hull_meV_per_atom": 43, "magnetic_order": "none"}, "notes_on_the_results": {"notes": ["Part of Y 4d lies far down, among the s bands, which pull its lower mark down to −8.7 eV, so that isn't given as a value.", "Within 1.5 eV of the Fermi level the density of states, per eV and atom and averaged over about 0.1 eV, is highest (0.82) at the upper end of that range. Within 1.5 eV of the Fermi level it is lowest (0.21) at −0.35 eV."]}, "run_times": {"this_property": ["Our DFT code, r²SCAN+rVV10 single point with density of states (8 atoms, 225 k-points, 1,600-point k-mesh for the density of states): 31 s on 16 vCPUs (AMD EPYC)."]}}